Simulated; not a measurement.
{"molecule": "RuH3", "what": "How ruthenium trihydride ionises, takes up an electron and breaks into ions, in the gas", "formula": "H3Ru", "about": "Each species is calculated as one molecule in vacuum, in its lowest form found. Molecules are chosen to fill series, and some have never been made.", "series": ["The ions of MH3, in the gas", "The ions of RuH2X, in the gas", "The ions of RuX3, in the gas", "The ions of RuHₙ, in the gas", "The ions of RuH₃₋ₙFₙ, in the gas", "The ions of RuH₃₋ₙClₙ, in the gas", "Ions by the loss of H from MH3, in the gas", "Ions by the loss of H from RuH2X, in the gas", "Ions by the loss of X from RuH2X, in the gas", "Ions by the loss of X from RuX3, in the gas", "Ions by the loss of H from RuHₙ, in the gas", "Ions by the loss of H from RuH₃₋ₙFₙ, in the gas", "Ions by the loss of H from RuH₃₋ₙClₙ, in the gas"], "method": {"program": "PySCF 2.15.1, with density fitting. Our own code converges most of its orbitals, by direct minimisation, moves the atoms, and does some of its sums in a faster order.", "structures": "Relaxed in ωB97X-D3(BJ) and def2-TZVP (def2-SVP on C and H past 12 atoms), with core potentials beyond Kr, and with diffuse s and p functions for an anion. Differences of its forces gave the harmonic vibrations. Hirshfeld's charges and spins rest on spherical, spin-restricted Hartree–Fock atoms in their ground configurations, with fractional fillings.", "search": "A neutral's shapes, conformers and spins were searched with the learned potential OrbMol-v2, and then with DFT. Each ion was relaxed in its likely spins, first in def2-SVP, from the neutral's structure, from forms that the potential proposed and, with up to 8 atoms, from stretched and bent ones. It's the lowest form that any start reached, even if its bonds changed. Other isomers weren't searched for, and may lie lower.", "energies": "Differences of single points on those structures, with all electrons and scalar relativity (X2C), in x2c-TZVPPall with diffuse s, p and d functions (on H, x2c-TZVPall with a diffuse s). Each electronic state is the lowest found in ωB97X-D3(BJ), and the other methods start from it. Open shells are unrestricted, and so is a singlet where that was found to lower it. The main method is ωB97M-V, whose VV10 term is added after convergence, and B2GP-PLYP is a double hybrid. Each species has the spin that is lowest in ωB97M-V, unless all three other functionals put another lower. PBE0, and r²SCAN more so, tend to spread a hole or an extra electron too widely, which makes such ions too stable. An anion counts only if it holds its electron, in ωB97M-V and at its own structure, since the energy of one that doesn't depends on the basis.", "CCSD(T)": "On BHandHLYP's determinant of the same state, in x2c-QZVPPall with diffuse s to f functions (on H, x2c-TZVPPall with diffuse s and p). The empty orbitals are cut to the natural ones with fillings over about 10⁻⁴, and MP2 adds the rest. The valence is correlated, with the outer core of groups 1 to 12 and the filled d shell of groups 13 and 14. It isn't extrapolated to a complete basis.", "shared_terms": "Every method's value includes the same spin–orbit shift, from two-component X2C with Boettger's screening, in a split-valence basis, with 30% exact and 70% non-collinear Slater exchange, whose spin part is scaled where a transition metal's spin would otherwise change. In tests that scaling itself lowered a state by up to 0.14 eV (2% of an ionisation energy), and which states had it isn't recorded. The shift can also miss much of a degenerate level's lowering, which matters most in small radicals of heavy metals. Adiabatic values and thresholds are for 0 K, with the same unscaled zero-point energies. Vertical ones have none. An affinity is positive where the anion lies below the neutral."}, "checks_against_measurements": ["On 24 measured vertical ionisation energies of transition metals' compounds (d⁰ and d¹⁰ halides and oxides, metallocenes and two carbonyls), ωB97M-V is off by a mean of 0.22 eV (2.3%), which passes the limit of 5% that was set beforehand, as do its trends. It had no case like this one, so this counts as unchecked.", "On 23 measured adiabatic ionisation energies of transition metals' compounds (small oxides, carbonyls, Cp compounds and three monofluorides), ωB97M-V is off by a mean of 0.22 eV (2.9%), which passes the limit of 5% that was set beforehand, as do its trends. It had no case like this one, so this counts as unchecked.", "On 36 measured adiabatic electron affinities of transition metals' compounds (mostly oxides and carbonyls, with only two halides), ωB97M-V is off by a mean of 0.20 eV (9.8%), which passes the limit of 12% that was set beforehand, as do its trends. It had no case like this one, so this counts as unchecked.", "On 14 measured vertical detachment energies (two thirds of them of metal halides' closed-shell anions), ωB97M-V is off by a mean of 0.13 eV (2.7%), but that is too few to judge. It gave no value for 1 more. Its mean signed error is -2.0%, and its largest is 0.22 eV. Its differences between related molecules are 17% off, and 5 of the 5 that are clearly not zero have the right sign. The other methods' mean errors are PBE0-D3(BJ) 11.1% on 14, r²SCAN-D4 15.0% on 14, B2GP-PLYP-D3(BJ) 5.4% on 14, CCSD(T) 1.2% on 14.", "On 16 measured thresholds of dissociative ionisation (of halomethanes, three hydrides and three carbonyls), ωB97M-V is off by a mean of 0.25 eV (2.1%), which passes the limit of 3% that was set beforehand, as do its trends. It had no case like this one, so this counts as unchecked.", "Vertical affinities and the other thresholds have no check of their own."], "check_of_the_search": "120 of these molecules, of up to 25 atoms, were drawn at random and calculated again from other starts, with twice the search. Of 63 main-group ones, 59 kept their ionisation energies and adiabatic affinity within 0.05 eV (about 0.5% of an ionisation energy), and in 1 a value changed by over 0.2 eV or only one search found the ion. Of 57 with a transition metal, 54 kept their ionisation energies and adiabatic affinity within 0.05 eV (about 0.5% of an ionisation energy), and in none a value changed by over 0.2 eV or only one search found the ion.", "check_in_a_second_code": "Psi4 1.11 repeated ωB97M-V's single points for 56 small molecules drawn at random, from its own first guess and with no search for the electronic state. Of 99 adiabatic ionisation energies and affinities, 88 agree within 0.02 eV (about 0.2% of an ionisation energy, or 1% of an affinity), and 9 differ by over 0.1 eV. In 8 of those Psi4's total energies are the higher, as they would be if it stopped in a higher state. The median difference is 0.3 meV. ", "doubts": ["Some of these results are doubtful; see the notes after them."], "ionisation": {"vertical_ionisation_energy": {"eV": {"ωB97M-V": 8.92, "PBE0-D3(BJ)": 8.84, "r²SCAN-D4": 8.85, "B2GP-PLYP-D3(BJ)": 8.89, "CCSD(T)": 8.86}, "agreement": "They agree on its sign, and span 0.08 eV (1% of ωB97M-V's).", "of_which_eV": {"spin–orbit": -0.02}}, "adiabatic_ionisation_energy": {"the_ion_is": "rearranged", "eV": {"ωB97M-V": 7.67, "PBE0-D3(BJ)": 7.73, "r²SCAN-D4": 7.98, "B2GP-PLYP-D3(BJ)": 7.74, "CCSD(T)": 7.8}, "agreement": "They agree on its sign, and span 0.31 eV (4% of ωB97M-V's).", "of_which_eV": {"zero-point": 0.03, "spin–orbit": 0.01}}, "the_ion's_relaxation_from_the_neutral's_structure_in_ωB97M-V_eV": -1.31, "the_orbital_that_is_emptied_in_ωB97M-V": {"percent_on": {"Ru 4d": 100}, "rms_radius_Å": 1.0, "without_that_electron_it_is_a": "triplet"}, "notes": ["RuH3⁺ has 1 new H–H contact at a bonding distance (0.88 Å).", "A spectrum is unlikely to show the adiabatic value, since that form is so unlike the neutral, and a barrier may lie between them.", "In the search's def2-SVP, the lowest form with the neutral's bonds is a triplet 0.5 eV higher, which may not be a minimum."]}, "attachment": {"vertical_electron_affinity": {"eV": {"ωB97M-V": 0.91, "PBE0-D3(BJ)": 0.83, "r²SCAN-D4": 0.91, "B2GP-PLYP-D3(BJ)": 0.93, "CCSD(T)": 1.0}, "agreement": "They agree on its sign, and span 0.17 eV (19% of ωB97M-V's).", "of_which_eV": {"spin–orbit": -0.01}}, "adiabatic_electron_affinity": {"eV": {"ωB97M-V": 1.04, "PBE0-D3(BJ)": 0.93, "r²SCAN-D4": 1.0, "B2GP-PLYP-D3(BJ)": 1.0, "CCSD(T)": 1.1}, "agreement": "They agree on its sign, and span 0.17 eV (16% of ωB97M-V's).", "of_which_eV": {"zero-point": 0.08, "spin–orbit": -0.01}}, "anion's_vertical_detachment_energy": {"eV": {"ωB97M-V": 1.02, "PBE0-D3(BJ)": 0.92, "r²SCAN-D4": 0.97, "B2GP-PLYP-D3(BJ)": 1.0, "CCSD(T)": 1.08}, "agreement": "They agree on its sign, and span 0.16 eV (16% of ωB97M-V's).", "of_which_eV": {"spin–orbit": -0.01}}, "the_ion's_relaxation_from_the_neutral's_structure_in_ωB97M-V_eV": -0.04, "the_extra_electron's_orbital_in_the_relaxed_anion_in_ωB97M-V": {"percent_on": {"Ru 4d": 90, "Ru 5s": 9}, "rms_radius_Å": 1.3, "without_that_electron_it_is_a": "doublet"}}, "breaking": {"a_threshold_is": "The least energy that an electron has to bring, for two parts at rest in their lowest forms. An ion can appear later than that, since no barrier or rate of breaking is calculated, and attachment happens only at the molecule's resonances, which aren't calculated either. A negative threshold means that the step gives out energy. To break a bond into neutrals or an ion pair, an electron usually has to excite the molecule first, which can take several eV more than the energy given. Only the breaks that are listed were calculated, and another, such as one within a ligand or the loss of H2 or HX, may need less.", "breaks": [{"parts": [{"species": "RuH2", "name": "ruthenium dihydride", "spins": {"RuH2": "triplet", "RuH2⁺": "quartet", "RuH2⁻": "quartet"}, "in_ωB97M-V_eV": {"adiabatic ionisation energy, to RuH2⁺ (rearranged)": 7.32, "adiabatic electron affinity": 1.06}, "notes": ["RuH2⁺ has 1 new H–H contact at a bonding distance (0.82 Å).", "In the search's def2-SVP, the lowest form with the neutral's bonds is a doublet 1.5 eV higher, which may not be a minimum."]}, {"species": "H", "name": "hydrogen atom", "spins": {"H": "doublet", "H⁺": "singlet", "H⁻": "singlet"}, "in_ωB97M-V_eV": {"adiabatic ionisation energy": 13.45, "adiabatic electron affinity": 0.76}}], "thresholds": [{"bond dissociation energy at 0 K": "RuH3 → RuH2 + H", "eV": {"ωB97M-V": 2.5, "PBE0-D3(BJ)": 2.43, "r²SCAN-D4": 2.63, "B2GP-PLYP-D3(BJ)": 2.45, "CCSD(T)": 2.57}, "agreement": "They agree on its sign, and span 0.20 eV (8% of ωB97M-V's).", "of_which_eV": {"zero-point": -0.23, "spin–orbit": 0.01}}, {"dissociative ionisation": "e⁻ + RuH3 → RuH2⁺ (rearranged) + H + 2 e⁻", "eV": {"ωB97M-V": 9.82, "PBE0-D3(BJ)": 9.87, "r²SCAN-D4": 10.31, "B2GP-PLYP-D3(BJ)": 9.8, "CCSD(T)": 9.99}, "agreement": "They agree on its sign, and span 0.51 eV (5% of ωB97M-V's).", "of_which_eV": {"zero-point": -0.18, "spin–orbit": 0.0}, "dissociation_energy_of_RuH3⁺_into_these_in_ωB97M-V_eV": 2.16}, {"dissociative ionisation": "e⁻ + RuH3 → RuH2 + H⁺ + 2 e⁻", "eV": {"ωB97M-V": 15.96, "PBE0-D3(BJ)": 16.06, "r²SCAN-D4": 16.23, "B2GP-PLYP-D3(BJ)": 16.03, "CCSD(T)": 16.17}, "agreement": "They agree on its sign, and span 0.27 eV (2% of ωB97M-V's).", "of_which_eV": {"zero-point": -0.23, "spin–orbit": 0.01}, "dissociation_energy_of_RuH3⁺_into_these_in_ωB97M-V_eV": 8.29}, {"dissociative attachment": "e⁻ + RuH3 → RuH2⁻ + H", "eV": {"ωB97M-V": 1.45, "PBE0-D3(BJ)": 1.55, "r²SCAN-D4": 1.77, "B2GP-PLYP-D3(BJ)": 1.47, "CCSD(T)": 1.5}, "agreement": "They agree on its sign, and span 0.32 eV (22% of ωB97M-V's).", "of_which_eV": {"zero-point": -0.34, "spin–orbit": -0.03}, "dissociation_energy_of_RuH3⁻_into_these_in_ωB97M-V_eV": 2.49}, {"dissociative attachment": "e⁻ + RuH3 → RuH2 + H⁻", "eV": {"ωB97M-V": 1.74, "PBE0-D3(BJ)": 1.84, "r²SCAN-D4": 1.95, "B2GP-PLYP-D3(BJ)": 1.95, "CCSD(T)": 1.85}, "agreement": "They agree on its sign, and span 0.21 eV (12% of ωB97M-V's).", "of_which_eV": {"zero-point": -0.23, "spin–orbit": 0.01}, "dissociation_energy_of_RuH3⁻_into_these_in_ωB97M-V_eV": 2.78}, {"ion pair": "e⁻ + RuH3 → RuH2⁺ (rearranged) + H⁻ + e⁻", "eV": {"ωB97M-V": 9.06, "PBE0-D3(BJ)": 9.29, "r²SCAN-D4": 9.63, "B2GP-PLYP-D3(BJ)": 9.29, "CCSD(T)": 9.27}, "agreement": "They agree on its sign, and span 0.57 eV (6% of ωB97M-V's).", "of_which_eV": {"zero-point": -0.18, "spin–orbit": 0.0}}]}], "notes": ["In ωB97M-V the lowest dissociative ionisation here is e⁻ + RuH3 → RuH2⁺ (rearranged) + H + 2 e⁻, at 9.82 eV. It's the lowest in the other methods too.", "Of the thresholds given, the lowest whose ion keeps its own bonds is e⁻ + RuH3 → RuH2 + H⁺ + 2 e⁻, at 15.96 eV.", "In ωB97M-V the lowest dissociative attachment here is e⁻ + RuH3 → RuH2⁻ + H, at 1.45 eV. It's the lowest in the other methods too."]}, "structures": [{"species": "RuH3", "spin": "doublet", "⟨S²⟩_in_ωB97M-V": 0.76, "spins_relaxed": ["doublet", "quartet", "sextet"], "starts_relaxed": {"by the learned potential": 30, "by DFT": 16}, "in_ωB97X-D3(BJ)": {"parts": [{"part": "Ru", "count": 1, "Hirshfeld_charge_e": 0.3, "Hirshfeld_spin": 1.01}, {"part": "H", "count": 3, "distances_Å": {"Ru–H": 1.561}, "Hirshfeld_charge_e": -0.1, "Hirshfeld_spin": 0.0}], "angles_degrees": {"H–Ru–H": [100]}, "zero_point_energy_eV": 0.53, "harmonic_wavenumbers_cm⁻¹": "594 738 739 2130 2130 2218", "atoms_Å": "Ru 0.000 0.000 0.000; H -0.151 1.234 -0.944; H -0.680 0.551 1.293; H 1.504 0.133 0.396"}}, {"species": "RuH3⁺", "spin": "triplet", "⟨S²⟩_in_ωB97M-V": 2.01, "spins_relaxed": ["singlet", "triplet", "quintet"], "electronic_energies_of_other_low_spins_over_this_one_eV": {"singlet": {"ωB97M-V": 0.28, "PBE0-D3(BJ)": 0.3, "r²SCAN-D4": 0.26, "B2GP-PLYP-D3(BJ)": 0.31, "note": "This is a mixture of spins (⟨S²⟩ is 0.85 in ωB97M-V), so the pure singlet's gap may differ much. It's probably about twice as large."}}, "starts_relaxed": {"by the learned potential": 40, "by DFT": 16}, "in_ωB97X-D3(BJ)": {"parts": [{"part": "Ru", "count": 1, "Hirshfeld_charge_e": 0.83, "Hirshfeld_spin": 1.99}, {"part": "H", "count": 1, "distances_Å": {"Ru–H": 1.549}, "Hirshfeld_charge_e": 0.02, "Hirshfeld_spin": -0.01}, {"part": "H", "count": 1, "distances_Å": {"Ru–H": 1.671}, "Hirshfeld_charge_e": 0.08, "Hirshfeld_spin": 0.01}, {"part": "H", "count": 1, "distances_Å": {"Ru–H": 1.687}, "Hirshfeld_charge_e": 0.07, "Hirshfeld_spin": 0.01}], "angles_degrees": {"H–Ru–H": [30, 60, 91]}, "zero_point_energy_eV": 0.561, "harmonic_wavenumbers_cm⁻¹": "367 737 1102 1879 2210 2760", "atoms_Å": "Ru 0.000 0.000 0.000; H -0.325 1.457 -0.413; H 0.480 1.265 0.981; H 0.765 0.545 1.401"}}, {"species": "RuH3⁻", "spin": "singlet", "spins_relaxed": ["singlet", "triplet", "quintet"], "electronic_energies_of_other_low_spins_over_this_one_eV": {"triplet": {"ωB97M-V": 0.1, "PBE0-D3(BJ)": 0.06, "r²SCAN-D4": 0.13, "B2GP-PLYP-D3(BJ)": 0.15}, "quintet": {"ωB97M-V": 0.57, "PBE0-D3(BJ)": 0.49, "r²SCAN-D4": 0.53, "B2GP-PLYP-D3(BJ)": 0.67}}, "starts_relaxed": {"by the learned potential": 54, "by DFT": 22}, "in_ωB97X-D3(BJ)": {"parts": [{"part": "Ru", "count": 1, "Hirshfeld_charge_e": -0.32}, {"part": "H", "count": 3, "distances_Å": {"Ru–H": 1.613}, "Hirshfeld_charge_e": -0.23}], "angles_degrees": {"H–Ru–H": [102]}, "zero_point_energy_eV": 0.454, "harmonic_wavenumbers_cm⁻¹": "500 500 703 1842 1842 1930", "atoms_Å": "Ru 0.000 0.000 0.000; H -0.203 1.158 -1.103; H -0.726 0.636 1.292; H 1.559 0.166 0.378"}}], "notes_on_the_results": {"doubts": ["The triplet of RuH3⁻ lies too close to its singlet to be sure of its spin."]}, "run_times": ["search over shapes, conformers and spins, with the learned potential OrbMol-v2, 2 runs (3 to 4 atoms): 14 to 15 s each on 4 vCPUs (AMD EPYC).", "ωB97X-D3(BJ) relaxations of a neutral species, with its vibrations, and its single points in four functionals and with spin–orbit coupling, and its ions at that structure, its Hartree–Fock orbitals and its dipole in small fields, in PySCF, 3 runs (1 to 4 atoms): 6 to 299 s each on 4 vCPUs (AMD EPYC).", "CCSD(T) in a quadruple-zeta basis, in PySCF, 9 runs (1 to 4 atoms): 4 to 78 s each on 4 vCPUs (AMD EPYC).", "search over the ions' shapes, conformers and spins, with the learned potential OrbMol-v2, 2 runs (3 to 4 atoms): 25 to 29 s each on 4 vCPUs (AMD EPYC, Intel Xeon).", "ωB97X-D3(BJ) relaxations of a cation, with its vibrations, and its single points in four functionals and with spin–orbit coupling, in PySCF, 3 runs (1 to 4 atoms): 4 to 274 s each on 4 vCPUs (AMD EPYC).", "ωB97X-D3(BJ) relaxations of an anion, with its vibrations, and its single points in four functionals and with spin–orbit coupling, in PySCF, 3 runs (1 to 4 atoms): 4 to 202 s each on 4 vCPUs (AMD EPYC, Intel Xeon)."]}